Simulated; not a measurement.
{"property": "core-level binding energies and their shifts (XPS)", "surface": "bare Co(0001)", "species": "SiH(NMe2)3 (tris(dimethylamino)silane), after a reaction on the surface. It is split into C6H18N3Si (bonded to the surface's Co) and H (bonded to the surface's Co). Within the adsorbate 1 Si–H bond opened.", "structure_from": "r²SCAN+rVV10 in our DFT code relaxed it, after a search with a learned potential. That search was for the whole adsorbate and met this product on the way, so other products may lie lower, and the barrier to it wasn't calculated. In that functional it lies at -2.48 eV from the clean slab and the free adsorbate.", "series": ["Core levels of the products of the adsorption of the dimethylaminosilanes on bare Co(0001), changing the number of amino groups", "Core levels of the products of the adsorption of SiH(NMe2)3 on the close-packed faces of bare metals, changing the metal", "Core levels of the products of the adsorption of SiH(NMe2)3 on the metals, nitrides and oxides that meet in selective deposition, changing the surface"], "slab": "The slab was cut from the bulk crystal, with 4 atomic layers. The lowest 2 are held at the bulk's places. Here its cell has 64 Co, Si, 19 H, 6 C and 3 N in all, on 0.84 nm², which makes 1.19 of the added species per nm².", "definition": "A binding energy is the energy that takes one electron out of that atom's core shell, with the other electrons relaxed and the nuclei held, as in the main line of an X-ray photoelectron spectrum (XPS). It counts from the Fermi level. For a shift from a gas, the clean face's work function is added. A shift is this line less the other, so that a positive one is a higher binding energy. Its initial-state part is the change in the depth of the shell's Kohn–Sham level without a hole, and its final-state part is the rest, which is negative where the hole is better screened. Satellites, multiplets and vibrations are left out.", "method": "Plane-wave PAW DFT in VASP 6.6.1, in r²SCAN, RPBE and PBEsol, all on that one structure, with a cutoff of 450 eV, real-space projectors, Gaussian smearing of 0.15 eV, a shifted 3×3 mesh, and the Coulomb kernel cut off across the vacuum. The PAW files are Co, Si_GW, H, C and N_GW. Each energy is the difference of two self-consistent total energies, with and without the hole (ΔSCF). The hole is spherical and has no spin, and the rest of the core is frozen. The runs are spin-polarised, with a free moment. The electron goes to the Fermi level. Our own classical correction, for a charge and its mirror image with the calculated dipole, takes out the repulsion of the hole's periodic images. Charges are Bader's, from critic2, and count the hole's own. They're only a rough guide to a shift, since a hole makes its atom's basin swell, and the border between two atoms of one element moves easily. So a species' gain of Bader electrons overstates what the hole draws from the slab, most of all where its atom is bonded to the surface. A bond here is a distance within about 0.4 Å of the sum of two covalent radii. For H that is 0.3 Å, so a line's fragment may be named without an H that bridges to the surface.", "scale": "The calculation gives only differences, so each functional is made to match one measured line of each element, which no shift depends on: Si 2p3/2 at 107.1 eV in SiH4 gas (our estimate from the 107.3 eV that Ozaki et al., 2016 give for Si 2p, which we take for the doublet's centre); N 1s at 405.52 eV in NH3 gas (as given by Jana and Herbert, 2023); C 1s at 290.84 eV in CH4 gas (as given by Wang and Chong, 2025); Co 2p3/2 at 778.06 eV from the Fermi level in CoTe₂ (as given by Shelke et al., 2025).", "known_errors": "Our lab check was on faces of metals, clean and with atoms or small molecules. r²SCAN missed 19 measured shifts of the substrate's own top atoms by 0.07 eV on average, or 20% of their mean size (RPBE by 0.06 eV and PBEsol by 0.06 eV), and by 0.1 at most, and had the right sign in 15 of the 15 of 0.2 eV or more. It missed 34 binding energies by 0.20 eV on average, or 0.05% (RPBE by 0.26 eV and PBEsol by 0.27 eV), and by 0.7 at most. In a change of those from one species or surface to another it missed by 0.29 eV, or 23% of the changes' mean size. That met our own marks. It had no case like this one, with such a species on this sort of substrate, so these values' errors may be larger. The scale of Co is set in a metallic crystal, and carries over to other materials less well. On such scales r²SCAN's binding energies of gases were off from measurements by -0.1 to +0.1 eV for Sn, -1.2 to -0.3 eV for Ti, -1.1 to -0.3 eV for Cr, +0.3 to +0.4 eV for Fe and +0.2 to +0.9 eV for Co (at most 0.3%), and no other element was tested. A distance between such a line and another element's has that error too, and shifts between like compounds should be surer. On the molecules by which we chose the PAW files, r²SCAN's shifts differed on average from those of all-electron PySCF, whose whole core relaxes, by 0.18 eV for Si (7%; 6 molecules; 0.11 eV in the final-state part alone), 0.04 eV for N (1%; 8 molecules; 0.02 eV in the final-state part alone), 0.05 eV for C (1%; 10 molecules; 0.03 eV in the final-state part alone) and 0.04 eV for Co (5%; 2 molecules; 0.17 eV in the final-state part alone). In tests on Al, Cu or Ru, a line moved by 0.02 eV on average and 0.07 at most with the holes twice as far apart, at the same coverage (6 holes, in PBEsol); by 0.01 eV on average and 0.02 at most with a finer k-mesh (6 holes, in PBEsol); by 0.04 eV on average and 0.14 at most with a cutoff of 600 eV and exact projectors (6 holes, in r²SCAN). At the top of a tall species the holes' distance moved one by 0.11 eV. No thicker slab of a metal was tested. No shift of a surface species from a free molecule was checked against measurements, and such a one also has the error of the face's vacuum level. The lines are for this coverage, and include the field of the species in the other cells. In three PBEsol tests outside metals, a quarter of the coverage moved a line by 0.14 to 0.37 eV, or 14 to 27% of the species' change to the vacuum level. A line also depends on its structure: bonds 0.02 Å shorter moved one molecule's Hf 4f by 0.22 eV.", "substrate": {"about": "Its own lines are of a hole in a supercell of 36 atoms of the bulk crystal, at the slab's calculated lattice. The scales' crystals have lattices of their own, so even a pure metal's line can differ a little from the one that sets its scale.", "binding_energy_eV": {"Co 2p3/2": {"r²SCAN": 778.42, "RPBE": 778.29, "PBEsol": 778.35}}, "clean_face's_work_function_eV": {"r²SCAN": 5.01, "RPBE": 4.78, "PBEsol": 5.1}, "work_function_with_the_species_in_r²SCAN_eV": 3.35}, "lines": [{"line": "Si 2p3/2", "atom": "Si1", "which_is": "Si in C6H18N3Si, bonded to 3 N, and to 3 Co of the surface", "atoms_like_it_with_itself": 1, "bond_lengths_ang": {"N": [1.74, 1.81, 1.82], "surface Co": [2.31, 2.51, 2.57]}, "height_over_the_clean_face's_outermost_heavy_atom_ang": 2.1, "binding_energy_eV": {"r²SCAN": 100.61, "RPBE": 100.65, "PBEsol": 100.64}, "shifts": [{"from": "free SiH(NMe2)3's Si bonded to H and 3 N", "eV": {"r²SCAN": -0.54, "RPBE": -0.63, "PBEsol": -0.34}, "initial-state_part_in_r²SCAN_eV": 2.19, "final-state_part_in_r²SCAN_eV": -2.73}], "in_r²SCAN": {"bader_charge_without_and_with_the_hole_e": [2.2, 1.75], "species'_gain_of_bader_electrons_with_the_hole": 1.03, "correction_for_the_hole's_images_already_included_eV": -0.02}}, {"line": "N 1s", "atom": "N2", "which_is": "N in C6H18N3Si, bonded to 2 C and Si, and to Co of the surface", "atoms_like_it_with_itself": 2, "bond_lengths_ang": {"C": [1.47, 1.47], "Si": [1.82], "surface Co": [2.15]}, "height_over_the_clean_face's_outermost_heavy_atom_ang": 2.3, "binding_energy_eV": {"r²SCAN": 398.73, "RPBE": 398.78, "PBEsol": 398.89}, "shifts": [{"from": "free SiH(NMe2)3's N bonded to 2 C and Si", "eV": {"r²SCAN": 0.0, "RPBE": -0.13, "PBEsol": 0.08}, "initial-state_part_in_r²SCAN_eV": 2.55, "final-state_part_in_r²SCAN_eV": -2.55}], "in_r²SCAN": {"bader_charge_without_and_with_the_hole_e": [-1.46, -1.31], "species'_gain_of_bader_electrons_with_the_hole": 0.64, "correction_for_the_hole's_images_already_included_eV": -0.03}}, {"line": "C 1s", "atom": "C3", "which_is": "C in C6H18N3Si, bonded to 3 H and N", "atoms_like_it_with_itself": 6, "bond_lengths_ang": {"H": [1.09, 1.1, 1.1], "N": [1.45]}, "height_over_the_clean_face's_outermost_heavy_atom_ang": 4.8, "doubt": "With a hole in every cell the work function is under 2 eV, so the species probably draws too many electrons. In one such test, putting the holes twice as far apart cut those by 30%, and the line by 0.11 eV. The hole draws much of an electron from the slab, although it lies over 4 Å above the surface. That state may be weak in a spectrum, whose main line would then lie higher.", "binding_energy_eV": {"r²SCAN": 286.34, "RPBE": 286.26, "PBEsol": 286.21}, "shifts": [{"from": "free SiH(NMe2)3's C bonded to 3 H and N", "eV": {"r²SCAN": 0.23, "RPBE": -0.01, "PBEsol": 0.2}, "initial-state_part_in_r²SCAN_eV": 1.68, "final-state_part_in_r²SCAN_eV": -1.45}], "in_r²SCAN": {"bader_charge_without_and_with_the_hole_e": [0.42, -0.76], "species'_gain_of_bader_electrons_with_the_hole": 0.73, "range_of_the_like_atoms'_initial-state_shifts_from_this_one_eV": [-0.36, 0.01], "correction_for_the_hole's_images_already_included_eV": -0.12}}, {"line": "N 1s", "atom": "N4", "which_is": "N in C6H18N3Si, bonded to 2 C and Si", "atoms_like_it_with_itself": 1, "bond_lengths_ang": {"C": [1.44, 1.45], "Si": [1.74]}, "height_over_the_clean_face's_outermost_heavy_atom_ang": 3.5, "doubt": "With a hole in every cell the work function is under 2 eV, so the species probably draws too many electrons. In one such test, putting the holes twice as far apart cut those by 30%, and the line by 0.11 eV.", "binding_energy_eV": {"r²SCAN": 398.44, "RPBE": 398.46, "PBEsol": 398.55}, "shifts": [{"from": "free SiH(NMe2)3's N bonded to 2 C and Si", "eV": {"r²SCAN": -0.29, "RPBE": -0.45, "PBEsol": -0.25}, "initial-state_part_in_r²SCAN_eV": 1.55, "final-state_part_in_r²SCAN_eV": -1.84}], "in_r²SCAN": {"bader_charge_without_and_with_the_hole_e": [-1.53, -1.31], "species'_gain_of_bader_electrons_with_the_hole": 0.68, "correction_for_the_hole's_images_already_included_eV": -0.14}}, {"line": "Co 2p3/2", "atom": "Co5", "which_is": "surface Co bonded to 9 Co, and to N and Si of the species", "atoms_like_it_with_itself": 2, "bond_lengths_ang": {"Co": "2.44 to 2.57", "species N": [2.15], "species Si": [2.51]}, "height_over_the_clean_face's_outermost_heavy_atom_ang": 0.2, "doubt": "The atom has a moment, so its measured line is split by the hole's spin, and this is only about the mean of those parts.", "binding_energy_eV": {"r²SCAN": 778.41, "RPBE": 778.22, "PBEsol": 778.27}, "shifts": [{"from": "the substrate's own line", "eV": {"r²SCAN": 0.0, "RPBE": -0.07, "PBEsol": -0.08}, "initial-state_part_in_r²SCAN_eV": -0.1, "final-state_part_in_r²SCAN_eV": 0.1}], "in_r²SCAN": {"bader_charge_without_and_with_the_hole_e": [0.11, 0.01], "moment_without_and_with_the_hole_muB": [1.77, 0.5], "correction_for_the_hole's_images_already_included_eV": 0.0}}, {"line": "Co 2p3/2", "atom": "Co6", "which_is": "surface Co bonded to H and 9 Co", "atoms_like_it_with_itself": 2, "bond_lengths_ang": {"H": [1.77], "Co": "2.41 to 2.47"}, "height_over_the_clean_face's_outermost_heavy_atom_ang": 0.0, "doubt": "The atom has a moment, so its measured line is split by the hole's spin, and this is only about the mean of those parts.", "binding_energy_eV": {"r²SCAN": 778.37, "RPBE": 778.15, "PBEsol": 778.18}, "shifts": [{"from": "the substrate's own line", "eV": {"r²SCAN": -0.05, "RPBE": -0.15, "PBEsol": -0.17}, "initial-state_part_in_r²SCAN_eV": -0.06, "final-state_part_in_r²SCAN_eV": 0.01}], "in_r²SCAN": {"bader_charge_without_and_with_the_hole_e": [0.05, -0.06], "moment_without_and_with_the_hole_muB": [1.82, 0.46], "correction_for_the_hole's_images_already_included_eV": 0.0}}, {"line": "Co 2p3/2", "atom": "Co7", "which_is": "surface Co bonded to H and 9 Co, and to Si of the species", "atoms_like_it_with_itself": 1, "bond_lengths_ang": {"H": [1.67], "Co": "2.46 to 2.51", "species Si": [2.31]}, "height_over_the_clean_face's_outermost_heavy_atom_ang": 0.1, "doubt": "The atom has a moment, so its measured line is split by the hole's spin, and this is only about the mean of those parts.", "binding_energy_eV": {"r²SCAN": 778.42, "RPBE": 778.27, "PBEsol": 778.29}, "shifts": [{"from": "the substrate's own line", "eV": {"r²SCAN": 0.01, "RPBE": -0.02, "PBEsol": -0.06}, "initial-state_part_in_r²SCAN_eV": -0.1, "final-state_part_in_r²SCAN_eV": 0.11}], "in_r²SCAN": {"bader_charge_without_and_with_the_hole_e": [-0.14, -0.19], "moment_without_and_with_the_hole_muB": [1.43, 0.21], "correction_for_the_hole's_images_already_included_eV": 0.0}}], "agreement_of_the_functionals": {"shifts_whose_sign_they_agree_on": 2, "shifts_whose_sign_they_disagree_on": 0, "other_shifts_within_0.1_eV_of_zero_in_one_or_more": 5, "their_mean_span": "0.17 eV, or 108% of the shifts' mean size"}, "clean_face's_top_atoms'_binding_energies_in_r²SCAN_eV": ["Co bonded to 9 Co, 0.0 Å deep: 778.28", "Co bonded to 12 Co, 1.9 Å deep: 778.47"], "structure": {"about": "In Å, with z along the outward normal. The atoms with lines are numbered, and the rest of the species and the slab's nearest atoms follow.", "cell_ang": [[9.853, 0.0, 0.0], [-4.927, 8.533, 0.0], [0.0, 0.0, 22.0]], "atoms": ["Si1 0.00 0.00 0.00", "N2 1.69 0.66 0.19", "C3 -0.46 0.13 2.70", "N4 -0.86 0.61 1.39", "Co5 1.48 0.54 -1.95", "Co6 -2.27 2.64 -2.12", "Co7 -1.03 0.52 -2.00", "C -1.68 1.79 1.50", "H -2.64 1.57 1.98", "H -1.89 2.23 0.52", "H -1.17 2.56 2.10", "H 0.21 -0.72 2.62", "H -1.33 -0.18 3.29", "H 0.06 0.91 3.27", "C 1.65 2.03 0.73", "C 2.85 0.00 0.79", "H 0.78 2.58 0.35", "H 2.55 2.57 0.42", "H 1.60 2.01 1.82", "H 3.73 0.63 0.66", "H 3.07 -0.95 0.30", "H 2.70 -0.17 1.87", "C 1.04 -2.65 0.85", "N 0.01 -1.80 0.24", "C -1.29 -2.30 0.71", "H 2.02 -2.47 0.42", "H 0.79 -3.69 0.65", "H 1.10 -2.51 1.94", "H -1.35 -2.27 1.80", "H -2.11 -1.69 0.31", "H -1.43 -3.33 0.37", "H -2.29 1.18 -1.12", "Co 0.17 -1.67 -1.94", "Co -2.26 1.22 -4.06", "Co -1.05 3.35 -4.07", "Co -3.51 3.35 -4.07", "Co 2.67 2.67 -2.18", "Co 3.91 0.51 -2.18", "Co -3.49 4.76 -2.17", "Co -1.03 -0.90 -4.01", "Co 0.20 1.21 -4.02", "Co 0.19 2.67 -2.15", "Co -1.04 4.77 -2.16", "Co -4.74 2.65 -2.15", "Co -3.51 0.50 -2.13", "Co 2.63 1.21 -4.05", "Co -2.30 -1.63 -2.16", "Co 1.39 -0.89 -4.00", "Co 2.68 -1.64 -2.18", "Co 3.87 4.76 -2.18", "Co -4.73 -1.62 -2.17", "Co 1.41 4.78 -2.17", "Co 5.12 1.23 -4.08", "Co 2.65 -3.04 -4.09", "Co 1.41 3.36 -4.09"]}, "run_times": ["the ground state of a slab in VASP, in PBEsol and then RPBE and then r²SCAN (93 atoms): 8,028 s on 16 vCPUs (AMD EPYC).", "a core hole of a slab in VASP, in PBEsol and then RPBE and then r²SCAN, 7 runs (93 atoms): 4,741 to 7,273 s each on 16 vCPUs (AMD EPYC, Intel Xeon)."]}